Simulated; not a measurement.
{"formula": "La3Zn4Sn2", "space_group": "C2/m", "property": "plasma frequency and Fermi velocity", "method": {"name": "r²SCAN", "program": "The DFT code and BoltzTraP2 26.3.1", "known_error": "In our tests on 28 metals, its plasma frequencies missed the measured ones by 13% in the median and were mostly too high, most of all in the magnets Fe and FeSn, at 1.7 and 2.6 times the measured."}, "notes": ["BoltzTraP2 interpolated the bands from 746 irreducible k-points. The sums over the Fermi surface are at 300 K, without spin–orbit coupling. The plasma frequency is Drude's, unscreened. All electrons are taken to have one mean free path λ, which isn't calculated. Correlations that make electrons heavier are left out."], "values": {"plasma_frequency_eV": 2.05, "rms_fermi_velocity_1e5_m_per_s": 3.13, "resistivity_times_mean_free_path_1e-16_ohm_m2": 38.7, "lowest_plasma_frequency_eV": 1.5, "highest_plasma_frequency_eV": 2.45, "resistivity_times_mean_free_path_along_best_axis_1e-16_ohm_m2": 27.9, "resistivity_times_mean_free_path_along_worst_axis_1e-16_ohm_m2": 75.8}, "structure": {"cell": {"a": 11.693, "b": 4.558, "c": 8.917, "beta": 105.76}, "sites": [["La", "2a", 0, 0, 0], ["La", "4i", 0.3312, 0, 0.334], ["Zn", "4i", 0.0247, 0, 0.3701], ["Zn", "4i", 0.2534, 0, 0.935], ["Sn", "4i", 0.3867, 0, 0.7233]], "relaxed_in": "r²SCAN", "starting_structure": "a calculated one from the Alexandria database"}, "ground_state": {"method": "r²SCAN", "program": "dft", "energy_above_hull_meV_per_atom": 24, "magnetic_order": "none"}, "notes_on_the_results": {"notes": ["The plasma frequency is 2.45 eV at 3° from a, 2.10 along b and 1.50 at 3° from the normal to the ab plane, with a root mean square of 2.05. On their own k-mesh, these sums have 0.42 states per eV and atom at the Fermi level.", "The resistivity times λ is 27.9 × 10⁻¹⁶ Ω m² at 4° from a, 35.1 along b and 75.8 at 4° from the normal to the ab plane, with a harmonic mean of 38.7."]}, "run_times": {"this_property": ["r²SCAN single point with band energies, 5 runs (9 atoms, 240 k-points): from 12 s (bands at 112 k-points) to 26 s (bands at 746 k-points) on 16 vCPUs (AMD EPYC), summing to 1.8 min.", "BoltzTraP2, band interpolation and Boltzmann transport, 3 runs (9 atoms, 5 bands): from 3 s (112 irreducible k-points) to 5 s (746 irreducible k-points) on 4 vCPUs (AMD EPYC), summing to 11 s.", "Together these used 29 vCPU-minutes."]}}